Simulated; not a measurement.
{"formula": "AgHg2AsO4", "space_group": "Pbam", "property": "electric field gradients and quadrupole couplings", "method": {"name": "r²SCAN", "program": "dft", "known_error": "These runs use's own PAW data, which differ from the ground state's."}, "notes": ["The gradients are for atoms at rest. Vzz is the tensor's principal value of largest size. A coupling is the size of eQVzz/h, for the isotope's tabulated quadrupole moment Q (Stone, IAEA, INDC(NDS)-0833, 2021). A site's number counts its element's sites in the structure's order.", "Spin–orbit coupling is left out, which can move the gradients at and beside Hg. In our tests it moved some heavy elements' by next to nothing, and Bi's in Bi₂Se₃ by over half.", "We haven't compared a gradient at Hg with measurement, so the known error doesn't cover it.", "The remaining notes are on the crystal's structure and ground state.", "r²SCAN puts Cu's and Ag's filled d levels too high, so such a compound's gap is typically 0.8 to 1.5 eV too narrow, and can close."], "caution": "Some of these results are doubtful; see the notes after them.", "structure": {"cell": {"a": 8.778, "b": 9.621, "c": 6.3}, "sites": [["Ag", "4g", 0.0296, 0.1445, 0], ["Hg", "8i", 0.2414, 0.969, 0.2099], ["As", "4h", 0.0366, 0.7124, 0.5], ["O", "4h", 0.119, 0.8718, 0.5], ["O", "4h", 0.1722, 0.5847, 0.5], ["O", "8i", 0.0617, 0.3029, 0.2706]], "relaxed_in": "r²SCAN", "starting_structure": "a measured one from the Crystallography Open Database"}, "values": {"sites": {"Ag": {"Vzz_1e21_V_per_m2": 6.12, "asymmetry": 0.15}, "Hg": {"Vzz_1e21_V_per_m2": -30.7, "asymmetry": 0.03, "Vzz_axis": "at 35° to its shortest bond (to O)", "isotope": "201Hg", "quadrupole_coupling_size_MHz": 287, "highest_NQR_line_MHz": 143}, "As": {"Vzz_1e21_V_per_m2": -3.34, "asymmetry": 0.5, "isotope": "75As", "quadrupole_coupling_size_MHz": 25.1, "highest_NQR_line_MHz": 13.1}, "O1": {"Vzz_1e21_V_per_m2": 11.7, "asymmetry": 0.73, "isotope": "17O", "quadrupole_coupling_size_MHz": 7.23, "highest_NQR_line_MHz": 2.0}, "O2": {"Vzz_1e21_V_per_m2": 11.5, "asymmetry": 0.9, "isotope": "17O", "quadrupole_coupling_size_MHz": 7.11, "highest_NQR_line_MHz": 1.91}, "O3": {"Vzz_1e21_V_per_m2": 12.8, "asymmetry": 0.56, "isotope": "17O", "quadrupole_coupling_size_MHz": 7.93, "highest_NQR_line_MHz": 2.26}}}, "ground_state": {"method": "r²SCAN", "program": "dft", "energy_above_hull_meV_per_atom": 0, "magnetic_order": "none"}, "notes_on_the_results": {"notes": ["Among the atoms of Hg, Vzz lies along 4 different directions.", "Where the asymmetry is near 1, Vzz's sign and axis say little."]}, "run_times": {"this_property": ["r²SCAN single point with electric field gradients (32 atoms, 72 k-points): 80 s on 4 vCPUs (Intel Xeon)."]}}